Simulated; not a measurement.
{"formula": "TlGeVI6", "space_group": "P312", "property": "refractive index and optical absorption", "method": {"name": "r²SCAN+U+rVV10 by independent particles, moved to HSE06's gap, without excitons, local fields, phonons or spin–orbit coupling", "program": "dft", "known_error": "We have no test on magnets, and in our tests on 54 other crystals with direct gaps over 1.2 eV, it missed the refractive index measured below the gap by 3% on average."}, "notes": ["In a magnet one shift for all transitions is crude, and those within an ion's own shell, which colour many such crystals, are missing. If p, d or f levels of Tl and I form a band edge, spin–orbit coupling mixes them, which can brighten a weak or forbidden transition, though not one that parity forbids.", "Spin–orbit coupling, which is left out, narrows the band gap by an estimated 0.08 eV, and may move the onsets by as much.", "HSE06 can hold up moments and open a false gap in a compound that is really a metal, as many with one d electron or a mixed valence are.", "The onsets share the error of HSE06's gap. In our tests on 44 magnetic insulators of 3d metals, HSE06 missed the measured gap, mostly an edge of absorption, by 0.7 eV on average, and was usually too wide.", "The remaining notes are on the crystal's structure and ground state.", "In our tests on five chlorides and bromides, the gap in r²SCAN with a U was up to 1.5 eV too narrow.", "r²SCAN+U+rVV10 can choose the wrong magnetic order, or give one to a crystal that really has none."], "caution": "Some of these results are doubtful; see the notes after them.", "structure": {"cell": {"a": 7.356, "c": 7.347}, "sites": [["Tl", "1a", 0, 0, 0], ["Ge", "1d", "1/3", "2/3", 0.5], ["V", "1f", "2/3", "1/3", 0.5], ["I", "6l", 0.3699, 0.0074, 0.278]], "relaxed_in": "r²SCAN+U+rVV10 (U = 1 eV on V)", "starting_structure": "a calculated one from the Alexandria database"}, "values": {"refractive_index_at_long_wavelengths": 2.93, "electronic_permittivity": 8.59, "refractive_index_at_589_nm": 2.56, "refractive_index_at_589_nm_by_polarisation": {"across c": 2.55, "along c": 2.57}, "birefringence_at_long_wavelengths": 0.378, "birefringence_at_589_nm": 0.022, "abbe_number": null, "onset_of_direct_absorption_at_1_per_μm_eV": 0.76, "onset_above_band_gap_eV": 0.27, "onset_of_direct_absorption_at_10_per_μm_eV": 0.78, "direct_absorption_at_589_nm_per_μm": 4.5, "efficiency_of_an_ideal_solar_cell_0.5_μm_thick_by_direct_absorption_percent": 11.8}, "ground_state": {"method": "r²SCAN+U+rVV10", "program": "dft", "energy_above_hull_meV_per_atom": 74, "magnetic_order": "antiferromagnetic"}, "notes_on_the_results": {"notes": ["Every transition is moved up by 0.34 eV, which makes the least direct gap 0.76 eV, as in HSE06. The band gap in HSE06 is 0.49 eV, and without phonons nothing is absorbed between the two.", "The transition across r²SCAN+U+rVV10's least direct gap is weak: its Kane energy 2|p|²/m is 0.07 eV, as a mean over polarisations (0.10 across c and 0.01 along c). The first transition at that point whose mean Kane energy is 1 eV or more lies 2.90 eV higher. But absorption is strong just above that gap, so the transition across the least direct gap doesn't describe the edge.", "The polarisations' onsets lie close together: their spread, from where one reaches 1 per μm to where all do, is 0.03 eV.", "Up to 8 eV, the mean ε₂, smoothed by 0.1 eV, has peaks of 9.6 at 0.9 eV, 1.7 at 2.3 eV and 9.3 at 4.7 eV.", "Light of 589 nm lies above the direct gap, so the index there is the real part of a complex one, which we haven't tested and which can change fast with the wavelength. The mean index rises by 0.0750 from 656 to 486 nm, for an Abbe number of 20.8, which doesn't count, since the crystal absorbs at or near those wavelengths.", "Sunlight (AM1.5G) offers 66.8 mA/cm² above the band gap of 0.49 eV, of which a film 500 nm thick on a mirror, with no reflection at its front, absorbs 56.2 by direct transitions. With only the radiative loss of a perfect absorber with that gap, a film's efficiency would be 11.8%.", "Where absorption is strong near so narrow a direct gap, a small error in that gap changes the index greatly, even at long wavelengths. So the index, the permittivity and any birefringence may be far off.", "The remaining notes are on the crystal's structure and ground state.", "The ground state's band edges weren't searched for again with spin–orbit coupling, so its gap with that may be too wide."]}, "run_times": {"this_property": ["HSE06 single point with band energies, 4 runs (18 atoms, 12 k-points, spin-polarised): from 95 s (bands at 6 k-points) to 6.8 min (bands at 15 k-points) on 32 vCPUs, summing to 17 min.", "PBEsol+U single point, 2 runs (18 atoms, 4 k-points, spin-polarised): 19 to 21 s each on 4 vCPUs (Intel Xeon).", "PBEsol+U search for the lowest filling of the orbitals (18 atoms, 4 k-points, spin-polarised, light settings): 23 s on 4 vCPUs (Intel Xeon).", "r²SCAN+U+rVV10 single point with independent-particle optics (18 atoms, 128 k-points, 32-point k-mesh for the optics, 268 bands, k·p interpolation between the k-points, spin-polarised): 9.1 min on 16 vCPUs (Intel Xeon).", "r²SCAN+U+rVV10 single point with independent-particle optics (18 atoms, 128 k-points, 1 k-point for the optics, 35 empty bands, spin-polarised): 3.5 min on 16 vCPUs (Intel Xeon).", "Together these used 13 vCPU-hours."]}}